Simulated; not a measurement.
{"material": "amorphous SiO₂/largely crystalline HfO₂ with an oxide layer of 75% Ba and 25% B", "family": "dipole layers between amorphous silica and largely crystalline hafnia", "design": {"dopant": "B", "codopant": "Ba", "share": 75}, "added_cations_1e14_per_cm2": {"B": 1.81, "Ba": 5.44}, "method": "Learned potentials made this structure. NEP89 quenched the two films, and PET-MAD relaxed them, and then, with every mass set to 25 u, melted the middle of the stack at 5000 K, held it at 3200 K for 4.5 ps, cooled it to 1400 K in 9 ps and then to 100 K, and relaxed it. r²SCAN at 500 eV (PAW, Γ point, dipole correction) then relaxed it for up to 12 steps, towards 0.12 eV/Å. Atoms tagged 0 stayed where the potentials put them, and those tagged 2 moved as one body. The undoped stacks' and crystalline oxides' values were calculated beforehand in the DFT code, with the same PAW files. A threshold shift is the vacuum step of a blank, which is the same stack with a layer of HfO₂, less this stack's.", "check_against_measurements": "This method missed its check: for six elements, differences between mean shifts were 0.32 V off, where 0.25 was allowed and predicting no change gives 0.44. That supports a large change's direction, and not its size. The other quantities are unchecked. No measured shift was compared for B. No measured shift was compared for Ba.", "limits": "There is no silicon channel, gate metal or fixed charge, and the layer was put at the interface by hand. The potentials have no explicit long-range electrostatics. PET-MAD's energies favour large dipoles more than r²SCAN's do, so it probably exaggerates differences between layers. The slab's free faces can set its gap. The melt's height is fixed by an assumed volume for each oxide, which the added thickness mostly repeats.", "note": "This is one small glass. Its step scatters from glass to glass by 0.6 to 1.2 V, depending on the layer, so only the mean of many is a prediction. A state's shares are as the DFT code divides it among the atoms, and another division would give other shares.", "zero_of_the_shifts": "The blank only adds HfO₂ to HfO₂, which should shift nothing, yet its vacuum step lies 0.26 ± 0.05 V from that of the stack with no layer, for an unknown cause. So the zero of these shifts is unsure by about that much, and those from the blank were mostly more negative than the measured ones.", "threshold_shift_of_all_cells_V": {"mean": -1.201, "standard_error": 0.093, "cells": 127, "mean_from_the_stack_with_no_layer": -0.94}, "r2SCAN": {"vacuum_step_hafnia_less_silica_eV": -0.949, "slab_gap_eV": 4.105, "highest_filled_state_shares": {"O": 0.93, "Si": 0.01, "Hf": 0.02, "Ba": 0.04, "B": 0.0}, "lowest_empty_state_shares": {"O": 0.38, "Si": 0.0, "Hf": 0.61, "Ba": 0.01, "B": 0.0}, "threshold_shift_V": -0.57, "largest_force_left_eV_per_angstrom": 0.11, "dopants": {"B": {"effective_coordination_number": 2.98, "oxygen_bond_angstrom": 1.374, "share_of_its_oxygens_on_Si": 0.0, "share_of_its_oxygens_on_Hf": 1.0}, "Ba": {"effective_coordination_number": 6.32, "oxygen_bond_angstrom": 2.741, "share_of_its_oxygens_on_Si": 0.44, "share_of_its_oxygens_on_Hf": 0.68}}, "Si_O_Si_bridges": 45, "oxygens_on_one_Si": 7, "O_O_bonds": 0}, "structure_from_the_learned_potentials": {"cell_angstrom": [10.5, 10.5, 29.0], "elements": "O Si O Si O O O Si O O Si Si O O Si Si O Si O Si O O O O O O Si O O Si Si O Si O O O O O O O O O Si O Si Si Si Si O O O O O O O O Si Si O O O O Si Si O O Si O O O O Si O O Hf O Hf O O O O O O O Hf Hf O Hf O O O O O O O O O O O Hf O Hf O O O Hf Hf O Hf O Hf O O O O Hf O O O O O Hf Hf Hf O Hf O Hf O O O O O Hf Hf O Hf Hf Hf O Hf O Hf O O Ba B Ba O Ba Ba O O Ba O Ba O O O B O", "tags": "10011010111001110001011000111001110010000001100101111000100010110011111012112111111111122212211122222221211122212221212122211111222121122221112211111111111111111", "positions_angstrom": [[6.765, 1.162, 12.035], [8.084, 5.656, 6.46], [2.458, 1.23, 7.656], [2.754, 0.506, 11.492], [4.069, 6.036, 9.756], [4.621, 7.228, 5.365], [2.28, 3.082, 9.757], [8.967, 0.831, 7.044], [3.993, 6.996, 12.098], [5.811, 8.17, 10.404], [1.965, 3.317, 11.343], [7.81, 8.662, 6.662], [7.625, 8.585, 8.295], [9.319, 4.182, 9.761], [3.088, 6.15, 11.021], [6.618, 9.212, 9.424], [8.011, 5.58, 8.088], [2.859, 3.557, 5.627], [8.404, 7.239, 6.133], [8.158, 6.019, 12.093], [5.014, 1.647, 7.103], [8.376, 4.39, 12.169], [8.625, 10.331, 13.063], [6.356, 9.006, 6.03], [0.539, 3.223, 7.825], [4.599, 8.04, 7.828], [5.517, 1.785, 11.139], [0.412, 3.611, 11.699], [6.539, 6.346, 12.18], [5.016, 5.669, 5.779], [3.93, 6.607, 8.255], [7.516, 10.052, 10.423], [1.223, 7.393, 9.046], [2.683, 4.76, 11.72], [9.648, 1.973, 6.096], [4.716, 5.544, 7.357], [1.657, 0.449, 10.249], [10.43, 6.488, 8.812], [6.643, 5.344, 5.695], [5.637, 10.237, 8.618], [2.336, 6.854, 8.012], [2.965, 3.714, 7.239], [6.07, 1.26, 8.25], [8.971, 1.94, 11.164], [5.557, 7.633, 11.906], [10.417, 3.417, 6.306], [4.815, 8.59, 6.299], [9.428, 0.221, 14.5], [9.85, 0.458, 8.339], [9.842, 10.117, 10.858], [0.468, 0.223, 14.218], [2.386, 1.988, 12.192], [1.778, 7.042, 10.592], [3.967, 4.629, 5.032], [7.546, 1.38, 7.603], [0.984, 8.976, 8.904], [8.315, 0.465, 11.512], [3.644, 0.997, 6.514], [3.87, 9.921, 6.084], [9.304, 4.615, 6.075], [4.973, 3.075, 11.84], [1.226, 3.705, 5.324], [9.085, 5.706, 9.285], [9.371, 3.478, 11.219], [8.76, 9.914, 6.257], [3.258, 1.998, 5.268], [0.283, 10.324, 9.557], [5.529, 8.608, 13.17], [6.013, 2.12, 9.605], [8.603, 6.54, 10.607], [8.808, 1.644, 14.98], [2.073, 2.758, 8.191], [7.812, 5.666, 19.211], [3.196, 9.308, 22.146], [10.205, 7.078, 19.798], [10.44, 5.268, 19.238], [1.444, 8.194, 22.432], [3.117, 7.223, 17.824], [10.152, 8.073, 17.886], [0.999, 0.283, 19.325], [2.025, 9.94, 17.404], [1.28, 2.786, 20.284], [4.96, 8.251, 20.259], [9.862, 2.347, 17.943], [3.428, 6.758, 19.774], [2.998, 3.051, 19.372], [6.67, 3.241, 18.012], [10.195, 0.281, 23.534], [8.443, 4.378, 23.96], [4.942, 4.378, 23.968], [2.764, 5.001, 19.434], [8.446, 1.573, 23.909], [1.446, 9.632, 23.958], [4.743, 4.334, 17.145], [6.35, 3.133, 15.742], [3.909, 6.656, 15.091], [10.194, 9.308, 22.145], [8.443, 9.63, 23.96], [4.944, 6.821, 23.911], [3.196, 5.528, 23.536], [10.191, 1.531, 21.95], [3.196, 0.278, 23.537], [1.441, 6.822, 23.903], [7.394, 0.677, 17.16], [1.44, 1.574, 23.907], [8.533, 9.632, 17.721], [0.292, 4.264, 17.649], [8.488, 8.025, 20.356], [6.694, 0.279, 23.537], [3.197, 4.059, 22.146], [8.442, 2.943, 22.434], [2.974, 3.948, 14.897], [6.69, 4.059, 22.147], [3.196, 1.532, 21.954], [4.945, 9.629, 23.964], [10.04, 1.536, 19.837], [6.689, 6.782, 21.955], [1.1, 5.876, 16.612], [6.692, 9.31, 22.144], [1.529, 7.74, 20.225], [10.194, 6.781, 21.95], [8.443, 8.194, 22.434], [6.693, 5.527, 23.538], [6.711, 7.258, 19.686], [4.951, 2.969, 20.23], [3.559, 8.448, 14.131], [4.065, 9.926, 15.174], [3.094, 5.223, 16.284], [1.447, 4.38, 23.96], [3.195, 6.782, 21.953], [4.948, 1.572, 23.913], [9.161, 4.314, 16.438], [8.445, 6.82, 23.904], [8.222, 2.504, 16.666], [6.72, 4.136, 19.842], [10.195, 4.056, 22.145], [4.944, 8.191, 22.435], [1.446, 2.943, 22.433], [10.195, 5.528, 23.533], [8.343, 2.926, 20.33], [1.553, 8.055, 16.941], [3.216, 1.044, 18.714], [4.943, 2.941, 22.437], [6.693, 1.533, 21.953], [1.675, 8.21, 14.982], [2.331, 1.424, 15.364], [2.098, 0.244, 18.526], [8.703, 6.681, 15.791], [8.916, 6.749, 13.279], [5.14, 4.512, 13.667], [6.281, 0.296, 14.508], [2.675, 9.738, 12.516], [4.306, 0.648, 11.018], [0.28, 8.511, 12.649], [8.969, 9.556, 15.602], [5.782, 0.423, 19.637], [2.101, 3.379, 17.492], [5.323, 5.733, 19.791], [7.094, 8.337, 17.982], [5.831, 3.597, 16.93], [8.713, 0.109, 19.421]]}, "structure_after_r2SCAN": {"cell_angstrom": [10.5, 10.5, 29.0], "elements": "O Si O Si O O O Si O O Si Si O O Si Si O Si O Si O O O O O O Si O O Si Si O Si O O O O O O O O O Si O Si Si Si Si O O O O O O O O Si Si O O O O Si Si O O Si O O O O Si O O Hf O Hf O O O O O O O Hf Hf O Hf O O O O O O O O O O O Hf O Hf O O O Hf Hf O Hf O Hf O O O O Hf O O O O O Hf Hf Hf O Hf O Hf O O O O O Hf Hf O Hf Hf Hf O Hf O Hf O O Ba B Ba O Ba Ba O O Ba O Ba O O O B O", "tags": "10011010111001110001011000111001110010000001100101111000100010110011111012112111111111122212211122222221211122212221212122211111222121122221112211111111111111111", "positions_angstrom": [[6.786, 1.188, 11.854], [8.084, 5.656, 6.46], [2.458, 1.23, 7.656], [2.74, 0.587, 11.42], [4.081, 6.074, 9.762], [4.621, 7.228, 5.365], [2.274, 3.143, 9.742], [8.967, 0.831, 7.044], [3.973, 7.11, 12.077], [5.812, 8.229, 10.394], [1.947, 3.398, 11.314], [7.81, 8.662, 6.662], [7.625, 8.585, 8.295], [9.33, 4.239, 9.772], [3.089, 6.237, 11.012], [6.642, 9.235, 9.417], [8.011, 5.58, 8.088], [2.859, 3.557, 5.627], [8.404, 7.239, 6.133], [8.119, 6.116, 12.116], [5.014, 1.647, 7.103], [8.384, 4.492, 12.181], [8.607, 10.49, 12.99], [6.356, 9.006, 6.03], [0.539, 3.223, 7.825], [4.599, 8.04, 7.828], [5.502, 1.841, 11.085], [0.419, 3.722, 11.719], [6.489, 6.434, 12.195], [5.016, 5.669, 5.779], [3.93, 6.607, 8.255], [7.612, 10.066, 10.343], [1.218, 7.398, 9.04], [2.727, 4.812, 11.674], [9.648, 1.973, 6.096], [4.716, 5.544, 7.357], [1.668, 0.528, 10.166], [10.43, 6.488, 8.812], [6.643, 5.344, 5.695], [5.637, 10.237, 8.618], [2.336, 6.854, 8.012], [2.965, 3.714, 7.239], [6.07, 1.26, 8.25], [9.003, 2.03, 11.139], [5.54, 7.744, 11.905], [10.417, 3.417, 6.306], [4.815, 8.59, 6.299], [9.349, 0.538, 14.383], [9.85, 0.458, 8.339], [9.892, 10.206, 10.859], [0.405, 0.48, 14.207], [2.361, 2.059, 12.15], [1.758, 7.076, 10.587], [3.967, 4.629, 5.032], [7.546, 1.38, 7.603], [0.984, 8.976, 8.904], [8.352, 0.54, 11.424], [3.644, 0.997, 6.514], [3.87, 9.921, 6.084], [9.304, 4.615, 6.075], [5.003, 3.017, 11.999], [1.226, 3.705, 5.324], [9.066, 5.751, 9.298], [9.371, 3.57, 11.241], [8.76, 9.914, 6.257], [3.258, 1.998, 5.268], [0.303, 10.345, 9.534], [5.533, 8.793, 13.112], [5.955, 2.207, 9.549], [8.564, 6.595, 10.606], [8.751, 2.027, 14.717], [2.073, 2.758, 8.191], [7.298, 6.325, 18.578], [2.87, 10.044, 21.806], [9.894, 7.679, 19.491], [10.021, 5.864, 18.941], [1.117, 8.929, 22.091], [2.873, 8.041, 17.562], [9.816, 8.647, 17.654], [0.708, 0.962, 19.11], [1.578, 10.604, 17.112], [0.99, 3.543, 19.942], [4.619, 8.936, 19.915], [9.57, 2.972, 17.642], [3.121, 7.433, 19.458], [2.694, 3.698, 18.977], [6.473, 3.664, 17.754], [9.868, 1.016, 23.194], [8.116, 5.114, 23.62], [4.615, 5.113, 23.627], [2.565, 5.69, 18.746], [8.119, 2.308, 23.569], [1.12, 10.368, 23.618], [4.394, 4.497, 16.994], [6.089, 3.537, 15.497], [4.107, 7.057, 15.157], [9.867, 10.044, 21.805], [8.116, 10.366, 23.62], [4.617, 7.556, 23.57], [2.869, 6.264, 23.196], [9.864, 2.266, 21.609], [2.87, 1.013, 23.197], [1.114, 7.558, 23.563], [7.212, 1.224, 16.848], [1.113, 2.309, 23.566], [8.28, 10.183, 17.564], [-0.046, 4.927, 17.311], [8.156, 8.646, 19.992], [6.368, 1.014, 23.196], [2.87, 4.794, 21.805], [8.116, 3.678, 22.094], [2.636, 4.656, 14.746], [6.364, 4.795, 21.806], [2.869, 2.267, 21.614], [4.618, 10.365, 23.623], [9.733, 2.229, 19.53], [6.362, 7.518, 21.614], [0.899, 6.516, 16.469], [6.365, 10.045, 21.804], [1.217, 8.356, 19.877], [9.867, 7.516, 21.61], [8.116, 8.929, 22.094], [6.366, 6.263, 23.198], [6.352, 7.901, 19.382], [4.631, 3.648, 19.885], [3.599, 8.79, 14.121], [4.003, 10.369, 15.048], [2.878, 5.788, 16.239], [1.12, 5.116, 23.62], [2.869, 7.517, 21.612], [4.621, 2.308, 23.572], [8.838, 4.912, 16.088], [8.119, 7.555, 23.564], [8.049, 3.017, 16.299], [6.381, 4.768, 19.466], [9.868, 4.792, 21.805], [4.617, 8.927, 22.095], [1.119, 3.678, 22.092], [9.868, 6.264, 23.193], [8.042, 3.684, 20.009], [1.238, 8.66, 16.7], [2.881, 1.696, 18.338], [4.616, 3.677, 22.097], [6.366, 2.269, 21.612], [1.707, 8.519, 14.811], [2.193, 1.964, 15.178], [1.741, 0.904, 18.226], [7.719, 7.179, 15.718], [8.794, 6.917, 13.301], [4.835, 4.794, 13.568], [6.184, 0.76, 14.311], [2.656, 9.825, 12.426], [4.278, 0.731, 10.928], [0.211, 8.596, 12.718], [8.773, 9.965, 15.505], [5.51, 1.101, 19.27], [1.694, 3.914, 17.165], [4.97, 6.384, 19.579], [6.713, 9.023, 17.704], [5.569, 3.913, 16.718], [8.399, 0.8, 19.202]]}, "run_times": ["melt and quench of 2 cells with the learned potential PET-MAD, 64 runs (161 atoms): 2,412 to 5,776 s each on 4 vCPUs (AMD EPYC, Intel Xeon).", "r²SCAN relaxation, 127 runs (161 atoms): 145 to 1,361 s each on 16 vCPUs (AMD EPYC, Intel Xeon).", "HSE06 single point, 4 runs (161 atoms): 415 to 1,049 s each on 16 vCPUs (AMD EPYC, Intel Xeon)."]}